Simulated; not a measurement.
{"formula": "Sr2ScWO6", "space_group": "P2_1/c", "property": "effective masses", "method": {"name": "r²SCAN+U without spin–orbit coupling or phonons, as the bare bands' conductivity masses, averaged over each edge's carriers at 300 K", "program": "The DFT code and BoltzTraP2 26.3.1"}, "notes": ["A carrier's mass is the harmonic mean over directions.", "The distance to the next band is the least at one k-point, among the states within 0.1 eV of the edge.", "Spin–orbit coupling on its heavy atoms can change the masses markedly.", "The moments are held in their order, which a real crystal may have lost at 300 K. Another order, even of nearly the same energy, can halve or double a heavy mass.", "These masses can depend strongly on the U, and with the same U two codes differed by a quarter in one of our tests. Real carriers in such a crystal may hop as small polarons, which are left out.", "The remaining notes are on the crystal's structure and ground state.", "The gap in r²SCAN+U may be too narrow, but a U on Mo or W can also open a gap in a crystal that is really a metal.", "The magnetic orders were compared without spin–orbit coupling, which is strong on W, and can change which is lowest.", "r²SCAN+U can choose the wrong magnetic order, or give one to a crystal that really has none.", "A U can give moments to a compound with one d electron that really has none, as it does the metal SrVO₃, and VO₂, whose ions really pair."], "caution": "Some of these results are doubtful; see the notes after them.", "values": {"electron_mass_mₑ": 0.89, "electron_masses_by_direction_mₑ": {"along b": 0.53, "at 2° from a": 0.71, "at 2° from the normal to the ab plane": 13}, "electron_density_of_states_mass_mₑ": 1.5, "effective_density_of_conduction_states_at_300_K_per_cm3": 4.6e+19, "distance_to_the_next_conduction_band_of_its_spin_eV": 0.0, "hole_mass_mₑ": 4.0, "hole_masses_by_direction_mₑ": {"at 13° from the normal to the ab plane": 2.6, "along b": 4.8, "at 13° from a": 6.3}, "hole_density_of_states_mass_mₑ": 11, "effective_density_of_valence_states_at_300_K_per_cm3": 8.8e+20, "distance_to_the_next_valence_band_of_its_spin_eV": 0.0}, "structure": {"cell": {"a": 5.67, "b": 5.654, "c": 9.85, "beta": 124.75}, "sites": [["Sr", "4e", 0.2462, 0.0214, 0.7479], ["Sc", "2a", 0, 0, 0], ["W", "2d", 0.5, 0, 0.5], ["O", "4e", 0.1945, 0.2144, 0.4722], ["O", "4e", 0.268, 0.7323, 0.4734], ["O", "4e", 0.3064, 0.0082, 0.2546]], "relaxed_in": "r²SCAN+U (U = 3 eV on W)", "starting_structure": "a calculated one from the Alexandria database"}, "ground_state": {"method": "r²SCAN+U", "program": "dft", "energy_above_hull_meV_per_atom": 0, "magnetic_order": "antiferromagnetic"}, "notes_on_the_results": {"notes": ["The magnetic cell is twice as large as the crystal's primitive cell. That folds the bands, so the next band can be the same one, brought from another wavevector.", "The remaining notes are on the crystal's structure and ground state.", "The crystal's relaxation began in space group P-1 with 20 atoms in the primitive cell, and ended within 0.03 Å of the higher symmetry of space group P2_1/c.", "The lowest calculated mixture of competing phases rests on the fitted energy of W, with which that metal's compounds are usually off by 0.1 eV for each of its atoms, and seldom by over 0.3. Alloys and other metal-rich compounds of W are left out in r²SCAN+U, and one of them might lower the mixture.", "Relaxing the crystal in its magnetic order failed or led to another order, so its structure is not its own minimum."], "on_the_method": {"known_error": "We have no test on magnets or on bands as narrow as its holes', whose masses depend strongly on the functional and the U, and whose real carriers often hop as small polarons."}}, "run_times": {"this_property": ["r²SCAN+U single point with band energies, 6 runs (40 atoms, 80 k-points, spin-polarised): from 40 s (bands at 1 k-point) to 5.3 min (bands at 320 k-points) on 16 vCPUs (AMD EPYC), summing to 15 min.", "BoltzTraP2, band interpolation and Boltzmann transport (40 atoms, 12 bands, 530 irreducible k-points): 7 s on 4 vCPUs (AMD EPYC).", "Together these used 3.9 vCPU-hours."]}}